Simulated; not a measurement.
{"formula": "Cs2PbCl2F2", "space_group": "I4/mmm", "property": "orbital make-up of the electronic states", "method": {"name": "r²SCAN+rVV10, with Löwdin's projections of the states", "program": "our DFT code", "known_error": "In our tests on 61 crystals, our DFT code and VASP agreed within 0.05 eV on a centre and 1 point on a share nine times in ten, but another choice of orbitals often changes a share by 10 to 60% of itself, and typically moves a centre by 0.1 eV, or by 0.3 for an early metal's d and 0.7 for a metal's p."}, "notes": ["Our DFT code projects the states on free atoms' orbitals, made orthogonal by Löwdin's method, and our own script averages over energy, so counts and shares are approximate.", "A shell's centre is the mean energy of the middle 80% of its filled states, over all its element's atoms, and its marks are the means around their 10% and 90% points. Its count includes its share of the bonds, so a formally empty shell has one too.", "What a shell has below the lowest energy that is counted, as in the 2s bands of N, O and F, is left out, so its count can be short.", "Energies are from the valence-band top, and states are counted down to −12 eV, or −17 for Cs 5p and Pb 6s. A shell may have gaps between its marks, so its centre is a mean and needn't be a level. Weight in a distant band can pull a mark far out, and the centre too.", "The shares of the highest filled and the lowest empty state are means over any states that are degenerate with them. Those within 0.3 eV can differ, since a flatter band nearby can outweigh that state.", "The rest of the states lies in shells that aren't named, such as most elements' outer s, or in no orbital, as between the atoms. Most metals' empty p shells aren't projected on, so their neighbours' counts and shares take in part of that weight.", "The empty d shell of Cs isn't projected on, so the other atoms' shares take in part of that weight.", "These states are calculated without spin–orbit coupling, which would split Cs 5p and Pb 6p.", "The remaining notes are on the crystal's structure and ground state.", "Without spin–orbit coupling, the gap in r²SCAN+rVV10 of a halide of Tl or Pb is typically about 10% too narrow.", "With spin–orbit coupling a gap in r²SCAN+rVV10 is usually too narrow, so it needn't be nearer the real one than the gap without."], "values": {"filled_shells": {"Cs 5p": {"electrons_per_atom": 6.0, "centre_eV": -7.08, "lower_mark_eV": -7.3, "upper_mark_eV": -6.6}, "Pb 6s": {"electrons_per_atom": 1.9, "centre_eV": -5.74, "lower_mark_eV": -7.9, "upper_mark_eV": -0.7}, "Pb 6p": {"electrons_per_atom": 0.8, "centre_eV": -3.68, "lower_mark_eV": -6.3, "upper_mark_eV": -2.2}, "Cl 3p": {"electrons_per_atom": 5.7, "centre_eV": -1.85, "lower_mark_eV": -2.8, "upper_mark_eV": -1.2}, "F 2p": {"electrons_per_atom": 5.7, "centre_eV": -3.45, "lower_mark_eV": -5.1, "upper_mark_eV": -2.7}}, "shares_within_0.3_eV_of_the_valence_band_top_percent": {"Cl 3p": 33, "F 2p": 33, "Pb 6s": 31, "Pb 6p": 2, "the rest": 2}, "shares_within_0.3_eV_of_the_conduction_band_bottom_percent": {"Pb 6p": 78, "F 2p": 1, "Cl 3p": 1, "the rest": 19}, "shares_of_the_highest_filled_state_percent": {"F 2p": 38, "Pb 6s": 33, "Cl 3p": 28, "the rest": 1}, "shares_of_the_lowest_empty_state_percent": {"Pb 6p": 78, "Cl 3p": 1, "the rest": 22}}, "structure": {"cell": {"a": 4.868, "c": 17.085}, "sites": [["Cs", "4e", 0, 0, 0.3695], ["Pb", "2a", 0, 0, 0], ["Cl", "4e", 0, 0, 0.1689], ["F", "4c", 0, 0.5, 0]], "relaxed_in": "r²SCAN+rVV10", "starting_structure": "a calculated one, made by putting other elements into a structure from the Materials Project or the Crystallography Open Database and relaxing it with the learned potential PET-OMat"}, "ground_state": {"method": "r²SCAN+rVV10", "program": "our DFT code", "energy_above_hull_meV_per_atom": 29, "magnetic_order": "none"}, "notes_on_the_results": {"notes": ["The highest energy at which Cs 5p holds most of the states is −6.68 eV, with no empty range between that and the next filled states."]}, "run_times": {"this_property": ["Our DFT code, r²SCAN+rVV10 single point with density of states (7 atoms, 6×6×6 k-mesh, 12×12×12 k-mesh for the density of states): 13 s on 16 vCPUs (AMD EPYC)."]}}